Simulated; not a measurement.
{"formula": "YBi2WO8", "space_group": "Cmmm", "property": "lattice thermal conductivity", "of": {"temperature_K": 300}, "method": {"name": "harmonic phonons by finite displacements in r²SCAN", "program": "Our DFT code for the forces and phonopy 4.13 for the interpolation, with our own scripts for the force constants and sums", "known_error": "In our tests of r²SCAN, 11 of 136 crystals with a measured structure had an imaginary mode, and in 7 crystals whose lowest mode was at 20i to 73i cm⁻¹, VASP's lay within 9 cm⁻¹ of it."}, "notes": ["The electrons are smeared by 0.15 eV, which weakens any anomaly that comes from the Fermi surface.", "In a metal an imaginary mode can depend on the functional: in our test on a compound without moments, one of about 70i cm⁻¹ in r²SCAN was a real 75 in PBEsol.", "The k-points can move a metal's low modes far: in our tests a denser mesh raised one by half in one metal, and made a large imaginary one real in another.", "Wavevectors q are in the reciprocal axes of the conventional cell.", "The vibrations are calculated without spin–orbit coupling, which can shift them with such heavy atoms."], "caution": "Some of these results are doubtful; see the notes after them.", "structure": {"cell": {"a": 7.175, "b": 7.209, "c": 6.746}, "sites": [["Y", "2a", 0, 0, 0], ["Bi", "4l", 0, 0.5, 0.2543], ["W", "2d", 0, 0, 0.5], ["O", "4i", 0, 0.3106, 0], ["O", "4j", 0, 0.2642, 0.5], ["O", "8o", 0.1793, 0, 0.2845]], "relaxed_in": "r²SCAN", "starting_structure": "a calculated one from the Alexandria database"}, "values": {"conductivity_W_per_m_K": null}, "ground_state": {"method": "r²SCAN", "program": "our DFT code", "energy_above_hull_meV_per_atom": 144, "magnetic_order": "none"}, "notes_on_the_results": {"notes": ["No conductivity was calculated, since the Boltzmann equation needs every phonon to be real.", "The imaginary modes weren't calculated again with more k-points, although too few can make one where the bands are steep.", "There are imaginary modes at 5 of the 6 wavevectors that were calculated. The lowest calculated mode is 331i cm⁻¹ at q = (1/2, 1/2, 0). It has 94% of its kinetic energy on O, and moves the atoms mostly along b. O moves furthest. So the crystal, as calculated, would distort at 0 K.", "The remaining notes are on the crystal's structure and ground state.", "The ground state's Fermi level lies about 0.4 eV below a gap of about 1.5 eV, with 1 hole between them for every 12 atoms."]}, "run_times": {"this_property": ["Our DFT code, r²SCAN single point (12 atoms, 432 k-points): 65 s on 4 vCPUs (Intel Xeon).", "Our DFT code, r²SCAN single point, 54 runs: from 11 s (12 atoms, 432 k-points) to 1.9 min (24 atoms, 216 k-points) on 16 vCPUs, summing to 51 min.", "phonopy, phonon spectrum and thermal properties from given force constants (12 atoms): 2 s on 4 vCPUs (AMD EPYC).", "phonopy, phonon density of states from given force constants (12 atoms): 2 s on 4 vCPUs (AMD EPYC).", "Together these used 14 vCPU-hours."]}}